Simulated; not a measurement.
{"material": "amorphous B₆₀N₃₃H₇ at 2.142 g/cm³", "family": "covalent amorphous films", "design": {"base": "B", "second": "H", "second_percent": 7, "third": "N", "third_percent": 33, "fourth": null, "fourth_percent": 0, "packing": 69}, "nominal_atomic_percent": {"B": 60.0, "H": 7.0, "N": 33.0}, "method": "One cell of this glass, which learned potentials quenched from the melt and DFT then relaxed. One cell's values scatter about the glass's. Springs hindered gas molecules from forming while it was hot, and where there is Si they also hinder any O from bonding to C or H. The density is an input. So fast a quench leaves far more dangling bonds than a real film has, and the composition may really crystallise or unmix. VASP then calculated the cells in r²SCAN+rVV10 at one k-point, without spin. A cell counts as relaxed if no force is over 0.15 eV/Å. A learned potential proposes how the ions follow a strain or a field, and directions in which it slides are pinned. That can leave one cell's modulus a fifth too high. The moduli are Voigt's averages, an upper bound. Neighbours are counted within 0.4 Å of the sum of their covalent radii but not across four-membered rings, and their means are over the atoms other than hydrogen. The mean bond length averages each kind of bond's median, and leaves out bonds to hydrogen. The formation energy is from the elements' crystals and molecules, whose runs had their own cutoff and k-meshes, with no correction. The electrons' responses are plain r²SCAN's. The spectrum is of independent electrons on a finer mesh, with the empty bands raised by HSE06's shift. The index is at 633 nm, from ε∞ in a finite field, with that spectrum's dispersion. A defect's absorption can pull a cell's index below √ε∞.", "check_against_measurements": {"summary": "Against measurements on deposited films, at their measured densities, this method's mean error, and its root-mean-square error in a change, were: Young's modulus 15% high and 31% (9 cases, and 4 with no value); index 31% high and 76% (10 cases, and 7 with no value); dielectric constant κ 4% low and 23% (13 cases, and 1 with no value). Over amorphous materials of all sorts, they were 1% high and 2% for 50 bond lengths, and 1% high and 13% for 53 coordination numbers. The index did no better than predicting no change. No formation energy or thermal conductivity was compared.", "properties": {"Young's modulus": {"bar": "missed, with an error in a change of 31%, against a bar of 22% and 143% for predicting no change", "least_change_taken_as_resolved": "37%"}, "dielectric constant κ": {"bar": "missed, with an error in a change of 23%, against a bar of 15% and 40% for predicting no change", "least_change_taken_as_resolved": "27%"}, "mean bond length": {"bar": "missed, with an error in a change of 2.7% among films, against a bar of 2% and 22% for predicting no change", "least_change_taken_as_resolved": "4%"}, "mean coordination number": {"bar": "missed, with an error in a change of 13% (15% among films), against a bar of 10% and 69% for predicting no change", "least_change_taken_as_resolved": "17%"}}, "failed": {"refractive index": "an error in a change of 76%, against a bar of 3.5% and 18% for predicting no change"}}, "atoms_in_the_cell": {"B": 63, "H": 8, "N": 35}, "density_g_per_cm3": 2.142, "youngs_modulus_gpa": 186.435, "mean_coordination": 3.837, "mean_bond_length_angstrom": 1.597, "formation_energy_ev_per_atom": -0.547, "pressure_gpa": -0.803, "static_dielectric_constant": 6.481, "refractive_index": 2.342, "bulk_modulus_gpa": 122.679, "shear_modulus_gpa": 74.77, "electronic_dielectric_constant": 4.772, "hse06_gap_between_levels_at_gamma_ev": 2.207, "failures": [], "structure_from_the_learned_potential": {"cubic_cell_side_angstrom": 9.706, "positions_angstrom": {"B": [[1.83, 3.561, 0.322], [7.676, 1.253, 5.171], [7.687, 8.206, 6.781], [6.194, 2.009, 3.659], [6.597, 9.066, 3.969], [3.203, 5.999, 1.681], [9.621, 4.88, 9.665], [4.725, 4.151, 9.507], [9.32, 9.439, 3.954], [6.396, 4.482, 3.242], [1.095, 2.145, 5.341], [4.979, 5.763, 4.796], [6.14, 6.921, 3.133], [1.48, 0.126, 2.235], [6.689, 5.605, 6.321], [2.66, 2.053, 8.097], [0.377, 3.337, 6.298], [9.238, 2.629, 8.866], [1.341, 4.703, 4.045], [4.375, 8.102, 4.432], [2.728, 8.316, 6.282], [4.668, 6.84, 7.209], [2.814, 2.229, 4.58], [4.466, 2.479, 2.06], [1.827, 8.251, 3.984], [1.678, 3.49, 2.051], [9.011, 2.277, 5.278], [5.487, 5.96, 9.439], [6.535, 9.41, 7.275], [4.668, 0.862, 8.252], [8.66, 4.023, 5.462], [3.047, 2.964, 2.976], [2.718, 2.244, 1.273], [0.475, 4.953, 5.552], [3.757, 7.742, 8.748], [4.611, 5.369, 1.059], [4.679, 2.543, 0.342], [8.758, 0.398, 7.653], [4.922, 0.672, 5.627], [1.801, 3.796, 5.42], [5.316, 3.791, 1.399], [7.891, 8.115, 2.015], [4.299, 4.192, 2.852], [0.349, 3.485, 3.041], [7.275, 4.211, 8.911], [2.793, 7.69, 1.528], [2.828, 0.069, 0.084], [8.581, 3.2, 3.839], [3.077, 4.971, 9.684], [2.185, 0.954, 6.107], [1.152, 2.135, 7.221], [6.874, 1.726, 8.774], [0.16, 1.945, 3.709], [8.418, 5.912, 3.051], [0.482, 8.833, 6.047], [6.328, 3.455, 5.019], [2.546, 4.756, 2.879], [1.835, 5.055, 1.29], [9.448, 8.38, 0.284], [8.204, 6.077, 7.888], [9.363, 4.815, 3.909], [3.28, 3.203, 9.19], [0.04, 6.998, 1.2]], "H": [[2.793, 5.672, 8.762], [0.665, 0.845, 8.855], [0.6, 5.959, 6.182], [0.341, 8.801, 9.071], [2.796, 3.99, 6.063], [6.507, 3.795, 1.403], [4.749, 0.697, 3.144], [7.739, 0.006, 0.578]], "N": [[7.407, 0.583, 8.058], [3.501, 1.315, 5.473], [2.962, 8.068, 4.855], [0.43, 3.567, 9.442], [6.206, 1.824, 5.149], [2.203, 0.83, 1.16], [5.285, 1.472, 2.775], [7.847, 0.04, 4.392], [0.309, 0.625, 3.021], [0.594, 5.721, 0.846], [1.984, 8.459, 2.517], [5.968, 4.712, 8.793], [8.832, 7.067, 2.296], [7.781, 2.86, 8.928], [8.273, 8.91, 0.872], [6.979, 5.741, 3.011], [3.46, 7.654, 7.291], [1.734, 9.333, 6.579], [6.686, 8.206, 2.808], [8.978, 8.896, 6.858], [5.182, 4.418, 4.19], [7.663, 6.691, 6.825], [7.076, 3.223, 3.545], [7.201, 4.358, 5.85], [5.29, 9.19, 4.653], [0.484, 8.482, 4.622], [5.495, 1.605, 9.187], [5.221, 0.242, 7.056], [4.911, 6.865, 3.876], [0.084, 1.365, 8.187], [3.112, 8.346, 0.223], [8.393, 5.277, 8.925], [3.23, 0.782, 8.579], [5.269, 5.991, 6.216], [5.043, 7.023, 8.628]]}}, "structure_relaxed_by_dft": {"cubic_cell_side_angstrom": 9.706, "positions_angstrom": {"B": [[1.903, 3.559, 0.365], [7.694, 1.207, 5.169], [7.672, 8.234, 6.772], [6.214, 1.976, 3.636], [6.597, 9.029, 3.944], [3.176, 6.039, 1.61], [0.018, 4.861, 9.458], [4.811, 4.218, 9.544], [9.269, 9.387, 3.903], [6.417, 4.465, 3.267], [1.127, 2.321, 4.967], [4.925, 5.734, 4.783], [6.145, 6.882, 3.14], [1.427, 0.129, 2.19], [6.638, 5.595, 6.306], [2.598, 2.179, 8.261], [0.393, 3.212, 6.351], [9.179, 2.534, 9.084], [1.415, 4.729, 4.181], [4.368, 8.081, 4.407], [2.717, 8.408, 6.237], [4.614, 6.859, 7.171], [2.862, 2.197, 4.487], [4.454, 2.486, 2.045], [1.799, 8.25, 3.952], [1.662, 3.496, 2.066], [9.023, 2.207, 5.309], [5.508, 6.02, 9.416], [6.538, 9.456, 7.286], [4.65, 0.915, 8.228], [8.647, 3.97, 5.497], [3.055, 2.966, 2.941], [2.739, 2.237, 1.278], [0.432, 4.902, 5.664], [3.732, 7.788, 8.717], [4.627, 5.447, 1.053], [4.756, 2.597, 0.33], [8.778, 0.354, 7.792], [4.992, 0.663, 5.581], [1.809, 3.842, 5.56], [5.336, 3.834, 1.419], [7.895, 8.046, 2.009], [4.305, 4.169, 2.867], [0.402, 3.406, 3.13], [7.337, 4.237, 8.901], [2.778, 7.726, 1.483], [2.798, 0.106, 0.029], [8.567, 3.166, 3.885], [3.076, 5.0, 0.051], [2.257, 0.934, 5.692], [0.958, 2.559, 7.811], [6.875, 1.722, 8.827], [0.064, 1.895, 3.65], [8.457, 5.875, 3.093], [0.446, 8.906, 6.008], [6.31, 3.424, 5.025], [2.539, 4.746, 2.905], [1.812, 5.042, 1.326], [9.414, 8.296, 0.262], [8.298, 6.05, 7.697], [9.393, 4.775, 3.992], [3.344, 3.302, 9.218], [9.693, 6.901, 1.161]], "H": [[2.761, 5.702, 8.837], [0.707, 0.805, 9.041], [0.496, 5.909, 6.32], [0.325, 8.729, 9.06], [2.814, 3.917, 6.208], [6.522, 3.839, 1.448], [4.776, 0.68, 3.094], [7.719, 9.648, 0.578]], "N": [[7.409, 0.573, 8.124], [3.59, 1.307, 5.351], [2.95, 8.084, 4.818], [0.575, 3.496, 9.259], [6.207, 1.788, 5.128], [2.169, 0.85, 1.126], [5.3, 1.468, 2.727], [7.828, 9.704, 4.375], [0.231, 0.581, 2.948], [0.541, 5.625, 0.779], [1.963, 8.478, 2.484], [6.051, 4.776, 8.801], [8.863, 7.017, 2.317], [7.784, 2.856, 9.071], [8.248, 8.832, 0.849], [7.014, 5.717, 3.07], [3.405, 7.712, 7.255], [1.725, 9.514, 6.411], [6.698, 8.159, 2.803], [9.003, 8.9, 6.897], [5.179, 4.385, 4.194], [7.629, 6.728, 6.743], [7.083, 3.202, 3.545], [7.168, 4.336, 5.857], [5.3, 9.157, 4.634], [0.45, 8.473, 4.601], [5.498, 1.638, 9.177], [5.231, 0.288, 7.049], [4.896, 6.833, 3.864], [0.024, 1.305, 8.469], [3.084, 8.388, 0.182], [8.502, 5.22, 8.721], [3.193, 0.859, 8.543], [5.218, 5.983, 6.197], [5.006, 7.053, 8.58]]}}, "run_times": ["melt and quenches on learned NEPs in LAMMPS, and an anneal on PET-MAD-S 1.6, 6 runs (106 atoms): 5,815 to 6,552 s each on 4 vCPUs (AMD EPYC).", "r²SCAN+rVV10 relaxation in VASP, 5 runs (106 atoms): 503 to 1,187 s each on 16 vCPUs (AMD EPYC).", "r²SCAN response to a field in VASP, 3 runs (106 atoms): 731 to 1,023 s each on 16 vCPUs (AMD EPYC).", "r²SCAN+rVV10 force constants in VASP, 3 runs (106 atoms): 444 to 1,522 s each on 16 vCPUs (AMD EPYC, Intel Xeon).", "r²SCAN+rVV10 elastic constants in VASP, 5 runs (106 atoms): 809 to 1,852 s each on 16 vCPUs (AMD EPYC).", "HSE06 levels in VASP, 3 runs (106 atoms): 63 to 101 s each on 16 vCPUs (AMD EPYC).", "r²SCAN optical spectrum in VASP, 3 runs (106 atoms): 161 to 199 s each on 16 vCPUs (AMD EPYC, Intel Xeon)."]}